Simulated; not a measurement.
{"formula": "LiZrIrGe", "space_group": "F-43m", "property": "refractive index and optical absorption", "method": {"name": "r²SCAN by independent particles, moved to HSE06's gap, without excitons, local fields, phonons or spin–orbit coupling", "program": "dft", "known_error": "In our tests on 54 crystals with direct gaps over 1.2 eV, it missed the refractive index measured below the gap by 3% on average, while Abbe numbers were about a quarter too high, and absorption near the edge was often only half the measured."}, "notes": ["The onsets share the error of HSE06's gap. In our tests on nine compounds of Pd, Pt or Ir without moments, none an oxide, fluoride or chloride, HSE06 missed the measured gap by 0.3 eV on average, either way.", "The remaining notes are on the crystal's structure and ground state.", "In an intermetallic compound, boride, carbide or silicide of a transition metal, the gap in r²SCAN can be too wide as well as too narrow."], "caution": "Some of these results are doubtful; see the notes after them.", "structure": {"cell": {"a": 6.251}, "sites": [["Li", "4a", 0, 0, 0], ["Zr", "4c", 0.25, 0.25, 0.25], ["Ir", "4b", 0.5, 0.5, 0.5], ["Ge", "4d", 0.75, 0.75, 0.75]], "relaxed_in": "r²SCAN", "starting_structure": "a calculated one from the Alexandria database"}, "values": {"refractive_index_at_long_wavelengths": 3.83, "electronic_permittivity": 14.7, "refractive_index_at_589_nm": 4.43, "abbe_number": null, "onset_of_direct_absorption_at_1_per_μm_eV": 2.72, "onset_above_band_gap_eV": 0.45, "onset_of_direct_absorption_at_10_per_μm_eV": 2.82, "direct_absorption_at_589_nm_per_μm": 0, "efficiency_of_an_ideal_solar_cell_0.5_μm_thick_by_direct_absorption_percent": 6.7}, "ground_state": {"method": "r²SCAN", "program": "dft", "energy_above_hull_meV_per_atom": 0, "magnetic_order": "none"}, "notes_on_the_results": {"notes": ["Every transition is moved up by 0.43 eV, which makes the least direct gap 2.72 eV, as in HSE06. The band gap in HSE06 is 2.27 eV, and without phonons nothing is absorbed between the two.", "The transition across r²SCAN's least direct gap, at W, is allowed: its Kane energy 2|p|²/m is 1.20 eV, as a mean over polarisations.", "Up to 10 eV, the mean ε₂, smoothed by 0.1 eV, has peaks of 41 at 3.6 eV, 23 at 5.1 eV, 6.7 at 8.4 eV and 4.5 at 9.8 eV.", "The index rises by 0.7362 from 656 to 486 nm, for an Abbe number of 4.7, which doesn't count, since the crystal absorbs at or near those wavelengths.", "Sunlight (AM1.5G) offers 9.4 mA/cm² above the band gap of 2.27 eV, of which a film 500 nm thick on a mirror, with no reflection at its front, absorbs 3.8 by direct transitions. With only the radiative loss of a perfect absorber with that gap, a film's efficiency would be 6.7%. With so indirect a gap a real film also absorbs with a phonon's help, as silicon does, and could be far more efficient.", "Spin–orbit coupling, which is left out, narrows the least direct gap by 0.11 eV, and may move the onsets by as much."]}, "run_times": {"this_property": ["HSE06 single point with band energies (4 atoms, 5×5×5 k-mesh, bands at 5 k-points): 10 s on 16 vCPUs (Intel Xeon).", "r²SCAN single point with independent-particle optics (4 atoms, 7×7×7 k-mesh, 47 bands, k·p interpolation between the k-points): 11 s on 4 vCPUs (AMD EPYC).", "r²SCAN single point with independent-particle optics (4 atoms, 7×7×7 k-mesh, 1 k-point for the optics, 17 empty bands): 7 s on 4 vCPUs (Intel Xeon).", "Together these used 3.9 vCPU-minutes."]}}